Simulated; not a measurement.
{"material": "amorphous SiO₂ on InAs", "family": "amorphous insulators on silicon, germanium and other cubic channels", "design": {"channel": "InAs", "host": "Si", "guest": "Si", "share": 0.4, "nitrogen": 0}, "what": "one periodic stack of amorphous SiO₂ and InAs(001), with two interfaces", "formula": "In48As40O126Si57", "method": "A stack is periodic, with two abrupt interfaces on InAs(001), and has no native oxide, interlayer, hydrogen or fixed charge. Both of the channel's faces end in In. The insulator has just enough extra anions to take the electrons of the faces' cut bonds. The insulator was melted and quenched between the faces by the learned potential PET-MAD, with every mass set to 25 u, under restraints that keep the channel whole, its back bonds free of anions, the anions apart and the film unpolarised. Then r²SCAN relaxed it for up to about eight steps at one k-point, with the channel's inner planes held, and lined up the two sides by the potentials at their atoms. The insulator's edges are medians over 6 cells of the glass alone, which PET-MAD quenched and r²SCAN relaxed. They are from PBE0 with 1/ε∞ of exact exchange, in one snapshot of PET-MAD's zero-point and 300 K vibrations. The channel's edges are HSE06's at r²SCAN's lattice, with the valence edge raised as spin–orbit coupling raises r²SCAN's. The code is our DFT code, but for the channel's lattice and spin–orbit shift and the glass's ε∞, which are VASP's.", "check_against_measurements": {"summary": "This method failed its check, against internal photoemission from one group on 12 channels and photoemission from seven groups on silicon. Between channels, a change in the insulator's conduction edge over the channel's valence edge was 0.68 eV off (root mean square), where 0.5 was allowed and predicting no change gives 0.70. A change of insulator was 0.69 eV off for electrons, against 0.64, and 0.87 for holes, against 0.92. Without silica, both were about twice as far off as predicting no change. Against internal photoemission, the conduction edges of insulators other than silica lay 0.5 eV too low on silicon, on average, and 0.5 eV too high on germanium. Barriers for holes were 0.7 eV too high on average, and Al₂O₃'s and HfO₂'s on silicon 0.9 to 2.3 eV too high. Nine of the alloy channels weren't compared, SiGe among them. The channel's gap, which the barrier for electrons subtracts, is unchecked, as are the density, the permittivity and the bonds.", "properties": {}}, "caveats": ["The potential feels no long-range field, and it sets where the ions near the interface end up, and so the interface's dipole. Melting eight pairs again in r²SCAN moved their mean barriers by up to 0.7 eV, and the standard errors leave that out.", "A stack has a gap if r²SCAN gives it over 0.3 eV at its one k-point. The others are averaged in, and the mean is unsound if they are the majority.", "By our own rule, a cell is partly crystallised if its cations' strongest Bragg peak is over half a perfect crystal's. Glassy ones have 0.15 to 0.4 of it, and some lie between.", "The hybrid's gaps of these glasses can miss those of real films by about 2 eV either way. Silica's is 9.9 eV against a measured 8.9 (Afanas'ev and Stesmans, 2000)."], "this_stack": {"electron_barrier_ev": 5.151, "hole_barrier_ev": 4.443, "r2scan_gap_at_one_k_point_ev": 1.04}, "mean_of_all_stacks": {"electron_barrier_ev": 5.046, "hole_barrier_ev": 4.548, "percent_with_a_gap": 100.0}, "partly_crystallised": false, "strongest_bragg_peak_of_the_cations": 0.179, "mean_atom_of_the_channel_faces": {"bonds_to_insulator_anions": 2.25, "bonds_to_insulator_cations": 0.25, "bonds_along_the_face": 0.0, "share_with_under_four_bonds": 0.0}, "largest_force_left_ev_angstrom": 0.067, "quench_ps": 13.8, "structure_from_learned_potential": {"lattice_angstrom": [[12.219, 0.0, 0.0], [0.0, 12.219, 0.0], [0.0, 0.0, 34.827]], "sites_fractional": [["In", 0.9846, 0.9941, 0.4198], ["In", 0.1972, 0.2069, 0.4473], ["In", 0.0226, 0.509, 0.4179], ["In", 0.241, 0.7436, 0.4346], ["In", 0.493, 0.9803, 0.4491], ["In", 0.8045, 0.2862, 0.4383], ["In", 0.5216, 0.517, 0.4328], ["In", 0.7238, 0.7253, 0.4587], ["As", 0.1405, 0.3544, 0.3897], ["As", 0.3677, 0.1197, 0.4041], ["As", 0.1285, 0.8699, 0.3896], ["As", 0.3941, 0.649, 0.3913], ["As", 0.6405, 0.3732, 0.397], ["As", 0.8658, 0.1386, 0.3852], ["As", 0.6327, 0.8702, 0.4023], ["As", 0.8698, 0.6445, 0.3944], ["In", 0.0032, 0.2529, 0.3464], ["In", 0.2585, 0.007, 0.351], ["In", 0.9963, 0.7473, 0.3476], ["In", 0.2637, 0.5064, 0.3523], ["In", 0.4976, 0.248, 0.3548], ["In", 0.7424, 0.9965, 0.3505], ["In", 0.5157, 0.768, 0.3487], ["In", 0.7575, 0.5061, 0.3511], ["As", 0.125, 0.125, 0.307], ["As", 0.375, 0.375, 0.307], ["As", 0.125, 0.625, 0.307], ["As", 0.375, 0.875, 0.307], ["As", 0.625, 0.125, 0.307], ["As", 0.875, 0.375, 0.307], ["As", 0.625, 0.625, 0.307], ["As", 0.875, 0.875, 0.307], ["In", 0.0, 0.0, 0.2631], ["In", 0.25, 0.25, 0.2631], ["In", 0.0, 0.5, 0.2631], ["In", 0.25, 0.75, 0.2631], ["In", 0.5, 0.0, 0.2631], ["In", 0.75, 0.25, 0.2631], ["In", 0.5, 0.5, 0.2631], ["In", 0.75, 0.75, 0.2631], ["As", 0.125, 0.375, 0.2193], ["As", 0.375, 0.125, 0.2193], ["As", 0.125, 0.875, 0.2193], ["As", 0.375, 0.625, 0.2193], ["As", 0.625, 0.375, 0.2193], ["As", 0.875, 0.125, 0.2193], ["As", 0.625, 0.875, 0.2193], ["As", 0.875, 0.625, 0.2193], ["In", 0.0, 0.25, 0.1754], ["In", 0.25, 0.0, 0.1754], ["In", 0.0, 0.75, 0.1754], ["In", 0.25, 0.5, 0.1754], ["In", 0.5, 0.25, 0.1754], ["In", 0.75, 0.0, 0.1754], ["In", 0.5, 0.75, 0.1754], ["In", 0.75, 0.5, 0.1754], ["As", 0.125, 0.125, 0.1316], ["As", 0.375, 0.375, 0.1316], ["As", 0.125, 0.625, 0.1316], ["As", 0.375, 0.875, 0.1316], ["As", 0.625, 0.125, 0.1316], ["As", 0.875, 0.375, 0.1316], ["As", 0.625, 0.625, 0.1316], ["As", 0.875, 0.875, 0.1316], ["In", 0.9921, 0.0063, 0.0905], ["In", 0.2565, 0.2466, 0.0884], ["In", 0.991, 0.5091, 0.0898], ["In", 0.261, 0.7466, 0.0867], ["In", 0.5001, 0.9956, 0.0849], ["In", 0.759, 0.2416, 0.0882], ["In", 0.4992, 0.5007, 0.09], ["In", 0.7423, 0.7621, 0.0868], ["As", 0.132, 0.3891, 0.0507], ["As", 0.3639, 0.1161, 0.0388], ["As", 0.126, 0.8851, 0.0514], ["As", 0.4003, 0.63, 0.0432], ["As", 0.6339, 0.3799, 0.0505], ["As", 0.8623, 0.1041, 0.0418], ["As", 0.6058, 0.8588, 0.0373], ["As", 0.8734, 0.6401, 0.0454], ["In", 0.0219, 0.2283, 0.0239], ["In", 0.2152, 0.995, 0.9952], ["In", 0.0103, 0.7626, 0.0056], ["In", 0.2339, 0.5404, 0.0104], ["In", 0.509, 0.2482, 0.0103], ["In", 0.6866, 0.9755, 0.9821], ["In", 0.5164, 0.7104, 0.9744], ["In", 0.7525, 0.505, 0.0043], ["O", 0.196, 0.8862, 0.9509], ["Si", 0.3206, 0.1677, 0.8167], ["Si", 0.9292, 0.6696, 0.7857], ["O", 0.0597, 0.777, 0.6157], ["O", 0.7197, 0.34, 0.6961], ["O", 0.6159, 0.7201, 0.8134], ["O", 0.6675, 0.9472, 0.6146], ["O", 0.5677, 0.397, 0.5147], ["Si", 0.6597, 0.5524, 0.9158], ["Si", 0.5886, 0.6582, 0.5843], ["Si", 0.2673, 0.6795, 0.5219], ["O", 0.5564, 0.3197, 0.9591], ["O", 0.0391, 0.6043, 0.7728], ["O", 0.9728, 0.5497, 0.869], ["O", 0.4612, 0.8485, 0.6088], ["O", 0.909, 0.1132, 0.7009], ["O", 0.2446, 0.8829, 0.5929], ["O", 0.7377, 0.0006, 0.9279], ["O", 0.4153, 0.0266, 0.4981], ["Si", 0.9774, 0.0741, 0.5747], ["O", 0.5713, 0.4725, 0.8943], ["O", 0.0216, 0.5103, 0.5834], ["O", 0.1599, 0.5658, 0.6347], ["O", 0.6411, 0.6698, 0.8956], ["O", 0.261, 0.1031, 0.7817], ["O", 0.962, 0.1101, 0.9246], ["Si", 0.6493, 0.5023, 0.5173], ["O", 0.3409, 0.7208, 0.5583], ["Si", 0.0785, 0.4697, 0.6229], ["Si", 0.9008, 0.8265, 0.7162], ["O", 0.2325, 0.702, 0.7696], ["Si", 0.3513, 0.1097, 0.6214], ["O", 0.2576, 0.8801, 0.7159], ["Si", 0.2417, 0.7635, 0.9571], ["O", 0.566, 0.7511, 0.551], ["O", 0.9199, 0.3664, 0.9061], ["Si", 0.2725, 0.7506, 0.7278], ["O", 0.8811, 0.6391, 0.6342], ["O", 0.6458, 0.2633, 0.6291], ["O", 0.7809, 0.8537, 0.6989], ["O", 0.647, 0.5011, 0.8132], ["Si", 0.5488, 0.0536, 0.8285], ["Si", 0.3427, 0.7946, 0.5975], ["O", 0.208, 0.0906, 0.7102], ["Si", 0.2388, 0.9816, 0.6854], ["O", 0.1712, 0.2816, 0.7555], ["O", 0.5434, 0.6023, 0.687], ["O", 0.4982, 0.3472, 0.5833], ["O", 0.2293, 0.1614, 0.6169], ["Si", 0.7107, 0.086, 0.8941], ["O", 0.7811, 0.5141, 0.9053], ["O", 0.5279, 0.9235, 0.8199], ["Si", 0.3079, 0.5656, 0.9232], ["O", 0.275, 0.4875, 0.9574], ["O", 0.44, 0.1234, 0.8244], ["Si", 0.8771, 0.4639, 0.8784], ["Si", 0.9401, 0.229, 0.6819], ["Si", 0.9414, 0.7578, 0.6365], ["O", 0.6177, 0.581, 0.4797], ["O", 0.1464, 0.6408, 0.8372], ["O", 0.993, 0.2848, 0.9656], ["O", 0.1641, 0.4053, 0.5463], ["O", 0.6712, 0.8586, 0.8692], ["O", 0.0475, 0.1258, 0.4558], ["O", 0.5169, 0.1876, 0.5328], ["O", 0.4366, 0.2039, 0.6359], ["Si", 0.4685, 0.0629, 0.5392], ["O", 0.1271, 0.2385, 0.9065], ["O", 0.5721, 0.8715, 0.674], ["O", 0.7514, 0.8705, 0.5522], ["O", 0.6444, 0.5725, 0.9622], ["O", 0.2505, 0.7773, 0.4915], ["O", 0.1794, 0.5785, 0.4416], ["O", 0.1629, 0.692, 0.9883], ["O", 0.1536, 0.6244, 0.5372], ["O", 0.6496, 0.9794, 0.7353], ["Si", 0.7848, 0.9282, 0.593], ["O", 0.8359, 0.5197, 0.7014], ["O", 0.8948, 0.9893, 0.4692], ["Si", 0.8656, 0.5225, 0.6554], ["O", 0.3944, 0.0681, 0.5789], ["O", 0.364, 0.7773, 0.9736], ["O", 0.402, 0.7303, 0.7234], ["O", 0.122, 0.1346, 0.9779], ["O", 0.3349, 0.4904, 0.8849], ["O", 0.0304, 0.7384, 0.8973], ["O", 0.6431, 0.146, 0.9841], ["Si", 0.5627, 0.6012, 0.8071], ["Si", 0.1611, 0.6071, 0.7918], ["O", 0.2088, 0.2079, 0.5066], ["Si", 0.1166, 0.2276, 0.6238], ["O", 0.1203, 0.311, 0.8306], ["O", 0.9018, 0.4785, 0.9757], ["O", 0.7834, 0.3994, 0.7652], ["O", 0.7727, 0.4548, 0.5127], ["O", 0.3396, 0.0181, 0.656], ["Si", 0.4788, 0.537, 0.6531], ["Si", 0.7155, 0.0124, 0.7745], ["O", 0.2395, 0.679, 0.9199], ["O", 0.3082, 0.7238, 0.6343], ["Si", 0.6538, 0.8673, 0.7107], ["O", 0.6137, 0.7596, 0.7337], ["O", 0.0556, 0.9747, 0.5874], ["O", 0.985, 0.0898, 0.5294], ["O", 0.8182, 0.0879, 0.8664], ["O", 0.2043, 0.3962, 0.4772], ["O", 0.0242, 0.1851, 0.594], ["O", 0.4977, 0.5921, 0.6104], ["O", 0.8298, 0.5887, 0.7944], ["O", 0.3641, 0.3452, 0.5266], ["O", 0.8546, 0.2507, 0.647], ["Si", 0.9434, 0.8269, 0.9152], ["O", 0.3715, 0.4463, 0.4398], ["O", 0.5658, 0.9735, 0.545], ["O", 0.7726, 0.4479, 0.6337], ["O", 0.7308, 0.8987, 0.7986], ["O", 0.5115, 0.4091, 0.6536], ["Si", 0.1258, 0.8936, 0.6136], ["O", 0.8522, 0.0413, 0.5869], ["O", 0.5978, 0.0667, 0.871], ["Si", 0.2357, 0.331, 0.5175], ["Si", 0.5184, 0.6699, 0.7263], ["Si", 0.8939, 0.3682, 0.9518], ["O", 0.2452, 0.1491, 0.8544], ["O", 0.0639, 0.2177, 0.6664], ["Si", 0.2026, 0.3496, 0.795], ["O", 0.6941, 0.2089, 0.9108], ["O", 0.0476, 0.11, 0.7605], ["O", 0.9675, 0.9307, 0.7317], ["Si", 0.4871, 0.3158, 0.5389], ["Si", 0.1278, 0.2075, 0.8607], ["O", 0.6442, 0.7346, 0.6178], ["O", 0.625, 0.8213, 0.9467], ["O", 0.8489, 0.6408, 0.4842], ["Si", 0.874, 0.5127, 0.4904], ["O", 0.4684, 0.5866, 0.8393], ["Si", 0.8168, 0.398, 0.721], ["O", 0.8343, 0.066, 0.7685], ["O", 0.9816, 0.4581, 0.6536], ["O", 0.9937, 0.5006, 0.5098], ["Si", 0.0572, 0.1867, 0.9412], ["Si", 0.9401, 0.06, 0.8816], ["O", 0.7757, 0.3182, 0.9656], ["Si", 0.7449, 0.3246, 0.6503], ["Si", 0.0847, 0.5121, 0.543], ["Si", 0.9409, 0.1046, 0.4864], ["O", 0.516, 0.5915, 0.7639], ["O", 0.1408, 0.9439, 0.6566], ["O", 0.6336, 0.8463, 0.4879], ["O", 0.6465, 0.5632, 0.5587], ["O", 0.8217, 0.7725, 0.9127], ["O", 0.2073, 0.6742, 0.6972], ["O", 0.4393, 0.614, 0.9219], ["O", 0.8894, 0.438, 0.4509], ["O", 0.86, 0.8469, 0.6182], ["O", 0.9569, 0.7306, 0.8261], ["Si", 0.6651, 0.2478, 0.9534], ["O", 0.9629, 0.8517, 0.9597], ["O", 0.9258, 0.3231, 0.7148], ["Si", 0.692, 0.7887, 0.9076], ["O", 0.8879, 0.7469, 0.7522], ["O", 0.8555, 0.2052, 0.4851], ["O", 0.3261, 0.5777, 0.4979], ["O", 0.9684, 0.774, 0.6815], ["Si", 0.4606, 0.5369, 0.8818], ["O", 0.8289, 0.4141, 0.8391], ["Si", 0.5194, 0.303, 0.626], ["Si", 0.7722, 0.4741, 0.8028], ["Si", 0.2548, 0.6247, 0.6578], ["Si", 0.9406, 0.0565, 0.7411], ["Si", 0.5834, 0.8515, 0.6286], ["Si", 0.6283, 0.8602, 0.5341], ["Si", 0.1719, 0.147, 0.7505], ["Si", 0.2742, 0.5024, 0.4633], ["O", 0.351, 0.5368, 0.6647], ["O", 0.6388, 0.0971, 0.7977], ["O", 0.9556, 0.9305, 0.8862], ["O", 0.0282, 0.1211, 0.8538], ["O", 0.3219, 0.2989, 0.807], ["O", 0.1437, 0.3562, 0.6193], ["Si", 0.6354, 0.8447, 0.8251], ["O", 0.2072, 0.4812, 0.7889], ["Si", 0.0296, 0.6667, 0.8586]]}, "structure_after_r2scan": {"lattice_angstrom": [[12.219, 0.0, 0.0], [0.0, 12.219, 0.0], [0.0, 0.0, 34.827]], "sites_fractional": [["In", 0.9765, 0.9919, 0.42], ["In", 0.1948, 0.1969, 0.4463], ["In", 0.0175, 0.5034, 0.4185], ["In", 0.2303, 0.742, 0.4373], ["In", 0.4913, 0.9648, 0.4525], ["In", 0.7977, 0.2842, 0.4406], ["In", 0.5089, 0.5117, 0.4322], ["In", 0.7031, 0.7217, 0.4584], ["As", 0.1371, 0.3496, 0.3903], ["As", 0.3694, 0.1123, 0.4054], ["As", 0.1237, 0.8692, 0.3908], ["As", 0.3848, 0.649, 0.3925], ["As", 0.6361, 0.3714, 0.3978], ["As", 0.8589, 0.1387, 0.3858], ["As", 0.6291, 0.8655, 0.4019], ["As", 0.8694, 0.6426, 0.3951], ["In", 0.9996, 0.2497, 0.3467], ["In", 0.2568, 0.0046, 0.3519], ["In", 0.995, 0.7449, 0.3479], ["In", 0.2585, 0.5028, 0.353], ["In", 0.4946, 0.2446, 0.3556], ["In", 0.7412, 0.9939, 0.3504], ["In", 0.5109, 0.7627, 0.3491], ["In", 0.7564, 0.5046, 0.3519], ["As", 0.125, 0.125, 0.307], ["As", 0.375, 0.375, 0.307], ["As", 0.125, 0.625, 0.307], ["As", 0.375, 0.875, 0.307], ["As", 0.625, 0.125, 0.307], ["As", 0.875, 0.375, 0.307], ["As", 0.625, 0.625, 0.307], ["As", 0.875, 0.875, 0.307], ["In", 0.0, 0.0, 0.2631], ["In", 0.25, 0.25, 0.2631], ["In", 0.0, 0.5, 0.2631], ["In", 0.25, 0.75, 0.2631], ["In", 0.5, 0.0, 0.2631], ["In", 0.75, 0.25, 0.2631], ["In", 0.5, 0.5, 0.2631], ["In", 0.75, 0.75, 0.2631], ["As", 0.125, 0.375, 0.2193], ["As", 0.375, 0.125, 0.2193], ["As", 0.125, 0.875, 0.2193], ["As", 0.375, 0.625, 0.2193], ["As", 0.625, 0.375, 0.2193], ["As", 0.875, 0.125, 0.2193], ["As", 0.625, 0.875, 0.2193], ["As", 0.875, 0.625, 0.2193], ["In", 0.0, 0.25, 0.1754], ["In", 0.25, 0.0, 0.1754], ["In", 0.0, 0.75, 0.1754], ["In", 0.25, 0.5, 0.1754], ["In", 0.5, 0.25, 0.1754], ["In", 0.75, 0.0, 0.1754], ["In", 0.5, 0.75, 0.1754], ["In", 0.75, 0.5, 0.1754], ["As", 0.125, 0.125, 0.1316], ["As", 0.375, 0.375, 0.1316], ["As", 0.125, 0.625, 0.1316], ["As", 0.375, 0.875, 0.1316], ["As", 0.625, 0.125, 0.1316], ["As", 0.875, 0.375, 0.1316], ["As", 0.625, 0.625, 0.1316], ["As", 0.875, 0.875, 0.1316], ["In", 0.9904, 0.0071, 0.0899], ["In", 0.2554, 0.247, 0.0883], ["In", 0.9914, 0.5073, 0.0891], ["In", 0.2595, 0.7474, 0.0865], ["In", 0.5011, 0.9951, 0.0847], ["In", 0.7595, 0.2402, 0.0877], ["In", 0.4999, 0.5001, 0.0893], ["In", 0.7433, 0.7598, 0.0866], ["As", 0.1298, 0.3856, 0.0491], ["As", 0.3601, 0.1125, 0.0388], ["As", 0.1227, 0.8826, 0.0509], ["As", 0.3997, 0.6308, 0.042], ["As", 0.6322, 0.3764, 0.0496], ["As", 0.8576, 0.0998, 0.0405], ["As", 0.602, 0.8525, 0.038], ["As", 0.8701, 0.6347, 0.044], ["In", 0.0185, 0.2238, 0.023], ["In", 0.2133, 0.9915, 0.9946], ["In", 0.0066, 0.7589, 0.0051], ["In", 0.2323, 0.5375, 0.0097], ["In", 0.5061, 0.2429, 0.0104], ["In", 0.6814, 0.9652, 0.9814], ["In", 0.5069, 0.6989, 0.9723], ["In", 0.7474, 0.5002, 0.0023], ["O", 0.1874, 0.8832, 0.9508], ["Si", 0.3112, 0.1567, 0.8158], ["Si", 0.9167, 0.6484, 0.7815], ["O", 0.0491, 0.7638, 0.6159], ["O", 0.7016, 0.3203, 0.6932], ["O", 0.6137, 0.7121, 0.8113], ["O", 0.6588, 0.9365, 0.6142], ["O", 0.5522, 0.3906, 0.5155], ["Si", 0.6459, 0.5379, 0.9139], ["Si", 0.5766, 0.6508, 0.5841], ["Si", 0.2559, 0.6691, 0.5237], ["O", 0.5538, 0.3123, 0.9589], ["O", 0.0327, 0.5964, 0.7682], ["O", 0.954, 0.5328, 0.8672], ["O", 0.4505, 0.8399, 0.609], ["O", 0.9061, 0.0884, 0.6985], ["O", 0.2338, 0.8704, 0.5929], ["O", 0.7291, 0.9902, 0.9269], ["O", 0.4005, 0.013, 0.499], ["Si", 0.9694, 0.0628, 0.5752], ["O", 0.5523, 0.4628, 0.8931], ["O", 0.008, 0.5004, 0.5857], ["O", 0.1517, 0.5553, 0.6351], ["O", 0.6328, 0.6563, 0.8939], ["O", 0.2505, 0.0917, 0.7811], ["O", 0.9575, 0.0991, 0.9246], ["Si", 0.6337, 0.4959, 0.5168], ["O", 0.3318, 0.7078, 0.5598], ["Si", 0.0685, 0.4594, 0.6245], ["Si", 0.8858, 0.8147, 0.7164], ["O", 0.2262, 0.6907, 0.7701], ["Si", 0.3417, 0.1002, 0.6228], ["O", 0.25, 0.8679, 0.7162], ["Si", 0.2347, 0.7612, 0.9566], ["O", 0.5534, 0.7454, 0.5513], ["O", 0.9081, 0.349, 0.9045], ["Si", 0.2648, 0.7386, 0.7281], ["O", 0.8709, 0.6269, 0.6385], ["O", 0.636, 0.2543, 0.6245], ["O", 0.7689, 0.8477, 0.698], ["O", 0.6401, 0.4942, 0.8147], ["Si", 0.5404, 0.0445, 0.8277], ["Si", 0.3326, 0.7837, 0.5983], ["O", 0.1976, 0.0774, 0.7097], ["Si", 0.2304, 0.9685, 0.6854], ["O", 0.1607, 0.269, 0.7542], ["O", 0.5363, 0.5915, 0.6863], ["O", 0.4761, 0.3363, 0.5835], ["O", 0.2202, 0.153, 0.62], ["Si", 0.7033, 0.0764, 0.8932], ["O", 0.7639, 0.4915, 0.903], ["O", 0.5217, 0.9142, 0.8186], ["Si", 0.2955, 0.5648, 0.9213], ["O", 0.267, 0.4865, 0.9561], ["O", 0.4303, 0.1119, 0.8238], ["Si", 0.8614, 0.4435, 0.8763], ["Si", 0.927, 0.2098, 0.6819], ["Si", 0.9302, 0.7464, 0.6367], ["O", 0.5996, 0.5767, 0.4802], ["O", 0.1283, 0.6244, 0.8352], ["O", 0.9888, 0.2775, 0.9646], ["O", 0.1387, 0.3896, 0.5459], ["O", 0.6626, 0.8471, 0.8683], ["O", 0.043, 0.1195, 0.4562], ["O", 0.4941, 0.1824, 0.5311], ["O", 0.4298, 0.1918, 0.6374], ["Si", 0.4514, 0.0565, 0.5394], ["O", 0.1196, 0.2305, 0.9054], ["O", 0.5604, 0.8651, 0.6736], ["O", 0.7371, 0.8641, 0.5505], ["O", 0.6334, 0.5601, 0.9604], ["O", 0.2338, 0.7693, 0.4947], ["O", 0.1723, 0.5762, 0.4415], ["O", 0.1595, 0.6892, 0.9886], ["O", 0.1459, 0.609, 0.5398], ["O", 0.6372, 0.9716, 0.7351], ["Si", 0.7748, 0.9162, 0.5918], ["O", 0.8198, 0.497, 0.7027], ["O", 0.8868, 0.9874, 0.4697], ["Si", 0.8565, 0.5071, 0.6575], ["O", 0.38, 0.0612, 0.5796], ["O", 0.358, 0.7753, 0.9722], ["O", 0.3939, 0.7172, 0.7232], ["O", 0.119, 0.1295, 0.9771], ["O", 0.3199, 0.491, 0.8826], ["O", 0.0156, 0.723, 0.8938], ["O", 0.6341, 0.1349, 0.9836], ["Si", 0.5574, 0.594, 0.8063], ["Si", 0.1504, 0.5949, 0.7899], ["O", 0.2024, 0.2023, 0.5053], ["Si", 0.1066, 0.218, 0.6255], ["O", 0.1112, 0.2986, 0.8292], ["O", 0.8917, 0.4689, 0.9724], ["O", 0.7513, 0.3732, 0.7641], ["O", 0.7564, 0.448, 0.5104], ["O", 0.3316, 0.0057, 0.6565], ["Si", 0.4704, 0.5261, 0.6527], ["Si", 0.7054, 0.0074, 0.7735], ["O", 0.2282, 0.6785, 0.9192], ["O", 0.2993, 0.715, 0.6358], ["Si", 0.6421, 0.8603, 0.7101], ["O", 0.604, 0.7515, 0.7327], ["O", 0.0454, 0.9618, 0.5877], ["O", 0.9804, 0.0838, 0.5302], ["O", 0.812, 0.0789, 0.8662], ["O", 0.1886, 0.3968, 0.4776], ["O", 0.0153, 0.1717, 0.5961], ["O", 0.4874, 0.5824, 0.6102], ["O", 0.829, 0.5546, 0.7889], ["O", 0.3462, 0.3478, 0.5268], ["O", 0.8427, 0.232, 0.6466], ["Si", 0.9338, 0.8132, 0.9133], ["O", 0.3608, 0.4385, 0.4407], ["O", 0.5524, 0.9711, 0.5463], ["O", 0.7686, 0.4326, 0.6333], ["O", 0.7248, 0.8946, 0.7979], ["O", 0.5042, 0.3984, 0.653], ["Si", 0.1154, 0.8805, 0.6137], ["O", 0.8437, 0.0287, 0.5864], ["O", 0.5908, 0.0563, 0.87], ["Si", 0.2191, 0.3266, 0.5167], ["Si", 0.5114, 0.6591, 0.7256], ["Si", 0.8858, 0.3552, 0.9504], ["O", 0.2375, 0.1389, 0.8539], ["O", 0.0528, 0.211, 0.668], ["Si", 0.1926, 0.3375, 0.7934], ["O", 0.6855, 0.1988, 0.9101], ["O", 0.0377, 0.0967, 0.7599], ["O", 0.9498, 0.9127, 0.7375], ["Si", 0.4676, 0.3109, 0.5386], ["Si", 0.1197, 0.1968, 0.8598], ["O", 0.6329, 0.7254, 0.6178], ["O", 0.6168, 0.8086, 0.9455], ["O", 0.8277, 0.6382, 0.4839], ["Si", 0.8586, 0.5115, 0.4902], ["O", 0.46, 0.5846, 0.8377], ["Si", 0.7945, 0.3746, 0.7207], ["O", 0.8216, 0.065, 0.7662], ["O", 0.9749, 0.4471, 0.6566], ["O", 0.9746, 0.506, 0.5123], ["Si", 0.0519, 0.1785, 0.9405], ["Si", 0.9334, 0.0491, 0.8816], ["O", 0.7727, 0.2998, 0.966], ["Si", 0.7348, 0.3091, 0.648], ["Si", 0.0681, 0.5026, 0.5447], ["Si", 0.9371, 0.1007, 0.4872], ["O", 0.5128, 0.5805, 0.763], ["O", 0.1323, 0.9306, 0.6567], ["O", 0.6097, 0.8448, 0.4881], ["O", 0.6353, 0.5572, 0.5582], ["O", 0.812, 0.7598, 0.9115], ["O", 0.1987, 0.6615, 0.698], ["O", 0.4273, 0.6121, 0.9196], ["O", 0.8825, 0.4366, 0.4514], ["O", 0.8479, 0.8294, 0.6154], ["O", 0.9362, 0.7089, 0.8227], ["Si", 0.6595, 0.2361, 0.953], ["O", 0.9557, 0.8381, 0.9577], ["O", 0.9032, 0.2981, 0.7161], ["Si", 0.6826, 0.7753, 0.9062], ["O", 0.867, 0.7233, 0.7486], ["O", 0.8546, 0.2041, 0.4866], ["O", 0.3174, 0.573, 0.4979], ["O", 0.9579, 0.7743, 0.6809], ["Si", 0.4469, 0.5335, 0.8798], ["O", 0.8149, 0.3903, 0.8373], ["Si", 0.5086, 0.2924, 0.6253], ["Si", 0.7583, 0.4512, 0.8011], ["Si", 0.2464, 0.6136, 0.6584], ["Si", 0.9304, 0.0424, 0.7411], ["Si", 0.573, 0.8428, 0.6284], ["Si", 0.6116, 0.8568, 0.5347], ["Si", 0.1616, 0.1345, 0.7498], ["Si", 0.2644, 0.498, 0.4636], ["O", 0.3429, 0.5259, 0.6647], ["O", 0.6286, 0.0912, 0.797], ["O", 0.9468, 0.919, 0.8854], ["O", 0.0218, 0.1086, 0.8536], ["O", 0.3122, 0.2875, 0.8056], ["O", 0.1334, 0.3461, 0.6198], ["Si", 0.6301, 0.8367, 0.8238], ["O", 0.1958, 0.4688, 0.787], ["Si", 0.0104, 0.6492, 0.8558]]}, "definitions": "The barrier for holes is the channel's valence edge less the insulator's, and that for electrons is the insulator's conduction edge less the channel's. By our own rule, the glass's valence edge passes over one filled level for every 20 anions, which in oxides usually puts it 0.2 to 0.7 eV under the highest, and with nitrogen can put it further. Its conduction edge passes over up to as many empty levels that are spread over fewer than ten atoms.", "run_times": ["r²SCAN and HSE06 on the channel's crystal in our DFT code (8 atoms): 52 s on 16 vCPUs (AMD EPYC).", "melt, quench and vibrations of the glass with PET-MAD, 6 runs (117 atoms): 2,438 to 2,602 s each on 4 vCPUs (AMD EPYC).", "r²SCAN relaxation of the glass in our DFT code, 6 runs (117 atoms): 114 to 294 s each on 16 vCPUs (AMD EPYC, Intel Xeon).", "levels of the glass in our DFT code, once with HSE06 and twice with dielectric-dependent PBE0, 6 runs (117 atoms): 205 to 374 s each on 16 vCPUs (AMD EPYC, Intel Xeon).", "melt and quench of the insulator on the channel with PET-MAD, 10 runs (271 atoms): 592 to 1,949 s each on 16 vCPUs (AMD EPYC, Intel Xeon).", "r²SCAN relaxation of the stack in our DFT code, 10 runs (271 atoms): 234 to 738 s each on 16 vCPUs (AMD EPYC, Intel Xeon)."]}